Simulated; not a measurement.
{"material": "AlN with Mg on 4.17% of the cation sites and Ta on 2.08% of the cation sites, stress-free", "wanted": "its permittivity, stiffness and piezoelectric constants", "series": ["AlN with 2 Mg on cation sites and 1 X on cation sites, in a cell of 48 formula units, stress-free: the element X changes", "AlN with 2 X on cation sites and 1 Ta on cation sites, in a cell of 48 formula units, stress-free: the element X changes", "AlN with 2n Mg on cation sites and n Ta on cation sites, in a cell of 48 formula units, stress-free: the number n changes"], "method": "Plane-wave PAW DFT in our DFT code, at 0 K, in a neutral periodic cell of 48 formula units, Al45Mg2TaN48, with a smooth cutoff centred at 570 eV (510 in HSE06). Structures were searched with the learned potential PET-MAD, and relaxed on the forces of r²SCAN+rVV10. The cations are in one fixed quasi-random arrangement. The cell's a and c are relaxed, and it keeps its hexagonal shape. Values in r²SCAN, PBEsol, LDA and HSE06 are each relaxed again in that functional, on its own lattice. Gaps are between the last filled and the first empty level on four k-points that include Γ, after a search for lower electronic states. Optical permittivities and Born charges are by perturbation theory, on k-points that our DFT code refines. The ions' harmonic response, the stiffness and the Berry phases are by finite differences on the k-point (¼, ¼, ¼), and in HSE06 on those four points.", "definitions": "Permittivities are relative and at fixed strain, stiffnesses are at fixed field, and piezoelectric constants are the proper ones. All are those of one domain, with no part from moving walls, hopping defects or a change of phase. Axis 3 is c, from a cation to the anion that it bonds along c, and the tensors are averaged about it. d33f = e33/C33 and e31f = e31 − e33·C13/C33 are a clamped film's, kt² = e33²/(e33² + ε₀·ε33·C33), and the sound speed is the longitudinal one at open circuit. The effective polar frequency is that at which one vibration with all the Born charges' strength would give the ions' part of the permittivity. The shifts are means along axis 3, for a field or a strain along it, and linearity is tested only there. Coordinations are Hoppe's effective ones.", "known_errors": ["Mean errors of r²SCAN+rVV10 against measurements at room temperature, with marks that were set beforehand: undoped wurtzites' stiffness, 5% on 15 values (mark 10%); undoped wurtzites' piezoelectric constants, 17% on 6 values (mark 20%); undoped wurtzites' static permittivity, 8% on 5 values (mark 15%); AlScN's stiffness, 5% on 14 values (mark 10%) and 8% on 6 changes with doping (mark 50%); AlScN's piezoelectric constants e, 10% on 11 values (mark 20%) and 22% on 2 changes with doping (mark 50%); AlScN's piezoelectric constants d, 13% on 7 values (mark 30%); d33 in wurtzite alloys other than AlScN, 57% on 4 values (mark 30%), which misses; their gain in d33, 37% on 6 changes with doping (mark 50%); AlN alloys' coupling, 36% on 7 values (mark 30%) and 65% on 2 changes with doping (mark 50%), which misses; AlN alloys' sound speed, 6% on 5 values (mark 7%) and 20% on 3 changes with doping (mark 50%); AlN alloys' static permittivity, 19% on 8 values (mark 20%); wurtzites' optical permittivity, 12% on 11 values (mark 10%) and 37% on 5 changes with doping (mark 50%), which misses.", "For AlN and its alloys alone, the sizes were off by these amounts: static permittivity −35 to +15% (9 values); constants e −13 to +24% (14 values); constants d −22 to +28% (9 values); coupling −4 to +94% (7 values); stiffness −16 to +14% (19 values); optical permittivity −6 to −3% (3 values).", "Most alloys' measured values are films' or resonators', and laboratories differ by up to about half, so that error may not all be the method's. Strained films, GaN's piezoelectric constants and hosts other than AlN, GaN and ZnO weren't checked against measurements.", "Against denser k-meshes, in three alloys, the semilocal permittivities, stiffnesses and e33 moved by 0.2% at most, and the shears' e by under 2%.", "In 8 polar cells VASP, along our DFT code's patterns of shifts, differed on average by 12.6% in the ions' part of ε33, 1.2% in e33 and 0.3% in C33.", "In 12 nitride alloys, the standard deviation between two or three quasi-random arrangements was 0 to 8% in e33, 1 to 12% in d33f and 0 to 5% in ε33."], "phases": {"wurtzite": {"static_permittivity_33": {"r²SCAN+rVV10": 9.59, "r²SCAN": 9.61, "PBEsol": 10.3, "LDA": 10.04, "HSE06": 9.59}, "static_permittivity_11": {"r²SCAN+rVV10": 7.96, "r²SCAN": 7.99, "PBEsol": 8.49, "LDA": 8.29, "HSE06": 7.93}, "optical_permittivity_33": {"r²SCAN+rVV10": 4.52, "r²SCAN": 4.5, "PBEsol": 4.93, "LDA": 4.83, "HSE06": 4.42}, "optical_permittivity_11": {"r²SCAN+rVV10": 4.29, "r²SCAN": 4.28, "PBEsol": 4.66, "LDA": 4.57, "HSE06": 4.21}, "e33_C_per_m2": {"r²SCAN+rVV10": 1.62, "r²SCAN": 1.57, "PBEsol": 1.7, "LDA": 1.77, "HSE06": 1.64}, "e31_C_per_m2": {"r²SCAN+rVV10": -0.61, "r²SCAN": -0.58, "PBEsol": -0.64, "LDA": -0.67, "HSE06": -0.61}, "e15_C_per_m2": {"r²SCAN+rVV10": -0.31, "r²SCAN": -0.3, "PBEsol": -0.34, "LDA": -0.36, "HSE06": -0.31}, "d33_pm_per_V": {"r²SCAN+rVV10": 6.1, "r²SCAN": 5.8, "PBEsol": 7.2, "LDA": 7.2, "HSE06": 6.3}, "d31_pm_per_V": {"r²SCAN+rVV10": -2.4, "r²SCAN": -2.3, "PBEsol": -2.9, "LDA": -2.9, "HSE06": -2.5}, "d15_pm_per_V": {"r²SCAN+rVV10": -2.7, "r²SCAN": -2.5, "PBEsol": -3.2, "LDA": -3.2, "HSE06": -2.7}, "d33f_pm_per_V": {"r²SCAN+rVV10": 4.58, "r²SCAN": 4.43, "PBEsol": 5.23, "LDA": 5.22, "HSE06": 4.68}, "e31f_C_per_m2": {"r²SCAN+rVV10": -1.11, "r²SCAN": -1.06, "PBEsol": -1.22, "LDA": -1.28, "HSE06": -1.13}, "thickness_coupling_kt2_percent": {"r²SCAN+rVV10": 8.0, "r²SCAN": 7.5, "PBEsol": 8.9, "LDA": 9.4, "HSE06": 8.3}, "C33_GPa": {"r²SCAN+rVV10": 354, "r²SCAN": 354, "PBEsol": 325, "LDA": 339, "HSE06": 350}, "C11_GPa": {"r²SCAN+rVV10": 389, "r²SCAN": 388, "PBEsol": 361, "LDA": 378, "HSE06": 388}, "C12_GPa": {"r²SCAN+rVV10": 139, "r²SCAN": 136, "PBEsol": 135, "LDA": 142, "HSE06": 139}, "C13_GPa": {"r²SCAN+rVV10": 110, "r²SCAN": 108, "PBEsol": 109, "LDA": 115, "HSE06": 112}, "C44_GPa": {"r²SCAN+rVV10": 117, "r²SCAN": 118, "PBEsol": 106, "LDA": 111, "HSE06": 117}, "sound_speed_along_c_km_per_s": {"r²SCAN+rVV10": 10.52, "r²SCAN": 10.51, "PBEsol": 10.16, "LDA": 10.29, "HSE06": 10.47}, "gap_eV": {"r²SCAN+rVV10": 3.44, "r²SCAN": 3.45, "PBEsol": 3.01, "LDA": 2.99, "HSE06": 4.38}, "lattice_constants_A": {"r²SCAN+rVV10": [3.123, 4.985], "r²SCAN": [3.127, 4.992], "PBEsol": [3.132, 4.994], "LDA": [3.108, 4.954], "HSE06": [3.124, 4.981]}, "what_explains_them_in_r²SCAN+rVV10": {"c_over_a": 1.596, "mean_u": 0.3826, "least_and_most_buckling_of_a_column_A": [0.51, 0.61], "volume_per_cation_site_A3": 21.05, "density_g_per_cm3": 3.478, "by_element": {"Al": {"coordination": 4.0, "bond_A": 1.89, "bader_charge_e": 2.5, "born_charge_11_33_e": [2.55, 2.7], "shift_against_N_pm_per_MV_per_cm": 0.21, "shift_against_N_pm_per_percent_of_strain": 0.94}, "Mg": {"coordination": 4.0, "bond_A": 2.034, "bader_charge_e": 1.69, "born_charge_11_33_e": [1.82, 1.95], "shift_against_N_pm_per_MV_per_cm": 0.23, "shift_against_N_pm_per_percent_of_strain": 1.4}, "Ta": {"coordination": 4.0, "bond_A": 1.94, "bader_charge_e": 2.53, "born_charge_11_33_e": [3.65, 4.35], "shift_against_N_pm_per_MV_per_cm": 0.28, "shift_against_N_pm_per_percent_of_strain": 2.22}, "N": {"coordination": 4.0, "bond_A": 1.895, "bader_charge_e": -2.47, "born_charge_11_33_e": [-2.54, -2.71]}}, "effective_polar_frequency_11_33_per_cm": [666, 603], "ions'_part_of_the_permittivity_33": {"linear": 5.08, "between fields of ±1 MV/cm": 5.08}, "with_the_ions_clamped": {"e33_C_per_m2": -0.44, "C33_GPa": 459}, "ions'_part_of_e33_C_per_m2": {"linear": 2.05, "between strains of ±0.5%": 2.06}}}}, "changes": {"from": "AlN, stress-free", "the wurtzite phase's static permittivity along c": {"r²SCAN+rVV10": 0.44, "r²SCAN": 0.44, "PBEsol": 0.51, "LDA": 0.51, "HSE06": 0.44, "methods_agree_on_the_sign": "yes"}, "the wurtzite phase's e33, in C/m²": {"r²SCAN+rVV10": 0.11, "r²SCAN": 0.11, "PBEsol": 0.11, "LDA": 0.13, "HSE06": 0.11, "methods_agree_on_the_sign": "yes"}, "the wurtzite phase's d33 with its plane clamped, in pm/V": {"r²SCAN+rVV10": 0.66, "r²SCAN": 0.62, "PBEsol": 0.75, "LDA": 0.79, "HSE06": 0.66, "methods_agree_on_the_sign": "yes"}, "the wurtzite phase's thickness coupling kt², in %": {"r²SCAN+rVV10": 1.2, "r²SCAN": 1.1, "PBEsol": 1.3, "LDA": 1.5, "HSE06": 1.2, "methods_agree_on_the_sign": "yes"}, "the wurtzite phase's C33, in GPa": {"r²SCAN+rVV10": -30, "r²SCAN": -30, "PBEsol": -29, "LDA": -32, "HSE06": -31, "methods_agree_on_the_sign": "yes"}}, "r²SCAN+rVV10_structure_of_the_wurtzite_phase": {"cell_A": [[9.369, 0.0, 0.0], [0.0, 10.818, 0.0], [0.0, 0.0, 9.97]], "fractional_positions": {"Al": "0.0007 0.0014 0.9995; 0.1669 0.2506 0.9987; 0.0017 0.1671 0.2504; 0.1660 0.4156 0.2507; 0.0017 0.0001 0.5004; 0.1680 0.2515 0.4999; 0.0009 0.1674 0.7492; 0.1671 0.4172 0.7494; 0.0005 0.4992 0.9990; 0.1663 0.7501 0.9991; 0.0063 0.6646 0.2526; 0.1654 0.9169 0.2511; 0.9997 0.4986 0.5024; 0.1650 0.7512 0.5012; 0.0012 0.6653 0.7493; 0.1665 0.9174 0.7517; 0.3324 0.0009 0.9977; 0.4999 0.2500 0.0003; 0.3317 0.1679 0.2503; 0.4944 0.4112 0.2513; 0.4985 0.2483 0.5007; 0.3342 0.1645 0.7502; 0.3336 0.4992 0.0005; 0.4966 0.7511 0.9920; 0.3266 0.6653 0.2522; 0.4988 0.9231 0.2520; 0.3312 0.5003 0.5014; 0.4956 0.7530 0.5043; 0.3302 0.6661 0.7487; 0.4990 0.9184 0.7511; 0.6671 0.0008 0.9993; 0.8335 0.2486 0.9987; 0.6668 0.1664 0.2506; 0.8392 0.4111 0.2519; 0.6667 0.9994 0.5010; 0.8335 0.2478 0.5009; 0.6652 0.1654 0.7488; 0.8345 0.4164 0.7496; 0.6662 0.4960 0.9933; 0.8370 0.7522 0.9925; 0.8358 0.9243 0.2527; 0.6686 0.4944 0.5053; 0.8390 0.7536 0.5045; 0.6684 0.6668 0.7505; 0.8345 0.9189 0.7499", "Mg": "0.3323 0.0015 0.4997; 0.4982 0.4153 0.7480", "Ta": "0.6669 0.6674 0.2456", "N": "0.0002 0.0017 0.1897; 0.1653 0.2512 0.1889; 0.0004 0.1669 0.4409; 0.1642 0.4185 0.4397; 0.0001 0.0009 0.6915; 0.1668 0.2504 0.6914; 0.0002 0.1670 0.9402; 0.1665 0.4174 0.9415; 0.9990 0.5006 0.1907; 0.1660 0.7495 0.1896; 0.9980 0.6647 0.4418; 0.1550 0.9104 0.4366; 0.9997 0.4994 0.6921; 0.1646 0.7514 0.6918; 0.0001 0.6659 0.9409; 0.1647 0.9158 0.9436; 0.3321 0.0001 0.1908; 0.5010 0.2478 0.1913; 0.3321 0.1788 0.4352; 0.5015 0.4187 0.4418; 0.3320 0.9978 0.7048; 0.5001 0.2379 0.6870; 0.3331 0.1678 0.9430; 0.4995 0.4166 0.9541; 0.3323 0.5007 0.1933; 0.4943 0.7513 0.1877; 0.3334 0.6680 0.4406; 0.5119 0.9101 0.4367; 0.3217 0.5061 0.6870; 0.5008 0.7495 0.6938; 0.3322 0.6665 0.9409; 0.5014 0.9166 0.9432; 0.6678 0.9995 0.1900; 0.8338 0.2486 0.1901; 0.6678 0.1657 0.4401; 0.8338 0.4150 0.4403; 0.6680 0.9979 0.6918; 0.8332 0.2497 0.6913; 0.6670 0.1663 0.9410; 0.8341 0.4158 0.9417; 0.6685 0.4957 0.1914; 0.8392 0.7534 0.1894; 0.6684 0.6659 0.4401; 0.8339 0.9169 0.4414; 0.6784 0.5063 0.6898; 0.8345 0.7517 0.6934; 0.6676 0.6669 0.9472; 0.8340 0.9176 0.9411"}}, "run_times": ["one phase's search with PET-MAD, and its r²SCAN+rVV10 relaxations in our DFT code, 2 runs (96 atoms): 236 to 239 s each on 8 vCPUs (AMD EPYC).", "r²SCAN+rVV10 relaxations and responses to fields and strains, for 1 phase, in our DFT code (96 atoms): 675 s on 16 vCPUs (AMD EPYC).", "the phases relaxed again in r²SCAN, in our DFT code, with steps from PET-MAD (96 atoms): 70 s on 8 vCPUs (AMD EPYC).", "r²SCAN relaxations and responses to fields and strains, for 1 phase, in our DFT code (96 atoms): 363 s on 16 vCPUs (AMD EPYC).", "the phases relaxed again in PBEsol, in our DFT code, with steps from PET-MAD (96 atoms): 63 s on 8 vCPUs (AMD EPYC).", "PBEsol relaxations and responses to fields and strains, for 1 phase, in our DFT code (96 atoms): 258 s on 16 vCPUs (AMD EPYC).", "the phases relaxed again in LDA, in our DFT code, with steps from PET-MAD (96 atoms): 43 s on 8 vCPUs (Intel Xeon).", "LDA relaxations and responses to fields and strains, for 1 phase, in our DFT code (96 atoms): 242 s on 16 vCPUs (AMD EPYC).", "HSE06 relaxations and responses to fields and strains, for 1 phase, in our DFT code (96 atoms): 97 s on one H200."]}